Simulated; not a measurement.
{"material": "amorphous SiO₂/largely crystalline HfO₂ with an oxide layer of 75% Al and 25% Sr", "family": "dipole layers between amorphous silica and largely crystalline hafnia", "design": {"dopant": "Al", "codopant": "Sr", "share": 25}, "added_cations_1e14_per_cm2": {"Al": 5.44, "Sr": 1.81}, "method": "Learned potentials made this structure. NEP89 quenched the two films, and PET-MAD relaxed them, and then, with every mass set to 25 u, melted the middle of the stack at 5000 K, held it at 3200 K for 4.5 ps, cooled it to 1400 K in 9 ps and then to 100 K, and relaxed it. r²SCAN at 500 eV (PAW, Γ point, dipole correction) then relaxed it for up to 12 steps, towards 0.12 eV/Å. Atoms tagged 0 stayed where the potentials put them, and those tagged 2 moved as one body. The undoped stacks' and crystalline oxides' values were calculated beforehand in the DFT code, with the same PAW files. A threshold shift is the vacuum step of a blank, which is the same stack with a layer of HfO₂, less this stack's.", "check_against_measurements": "This method missed its check: for six elements, differences between mean shifts were 0.32 V off, where 0.25 was allowed and predicting no change gives 0.44. That supports a large change's direction, and not its size. The other quantities are unchecked. Measured with Al alone, in other stacks: +40 mV for each 10¹⁴/cm² (Suarez-Segovia et al., IEEE Electron Device Letters), and +0.12 V for 0.56 nm of its oxide (Zheng et al., IEEE Transactions on Electron Devices, 2022). Measured with Sr alone, in other stacks: the most negative of five caps of unknown dose (Kirsch et al., Applied Physics Letters, 2008), whose shifts were 0.25 to 0.6 V in size (Sivasubramani et al., VLSI Symposium 2007).", "limits": "There is no silicon channel, gate metal or fixed charge, and the layer was put at the interface by hand. The potentials have no explicit long-range electrostatics. PET-MAD's energies favour large dipoles more than r²SCAN's do, so it probably exaggerates differences between layers. The slab's free faces can set its gap. The melt's height is fixed by an assumed volume for each oxide, which the added thickness mostly repeats.", "note": "This is one small glass. Its step scatters from glass to glass by 0.6 to 1.2 V, depending on the layer, so only the mean of many is a prediction. A state's shares are as the DFT code divides it among the atoms, and another division would give other shares.", "zero_of_the_shifts": "The blank only adds HfO₂ to HfO₂, which should shift nothing, yet its vacuum step lies 0.26 ± 0.05 V from that of the stack with no layer, for an unknown cause. So the zero of these shifts is unsure by about that much, and those from the blank were mostly more negative than the measured ones. This layer's mean shift is negative from the blank and positive from the stack with no layer, so the calculation doesn't show which way it moves a threshold.", "threshold_shift_of_all_cells_V": {"mean": -0.218, "standard_error": 0.081, "cells": 128, "mean_from_the_stack_with_no_layer": 0.046}, "r2SCAN": {"vacuum_step_hafnia_less_silica_eV": -1.62, "slab_gap_eV": 3.863, "highest_filled_state_shares": {"O": 0.94, "Si": 0.0, "Hf": 0.02, "Sr": 0.01, "Al": 0.03}, "lowest_empty_state_shares": {"O": 0.39, "Si": 0.0, "Hf": 0.61, "Sr": 0.0, "Al": 0.0}, "threshold_shift_V": 0.035, "largest_force_left_eV_per_angstrom": 0.104, "dopants": {"Al": {"effective_coordination_number": 4.03, "oxygen_bond_angstrom": 1.78, "share_of_its_oxygens_on_Si": 0.3, "share_of_its_oxygens_on_Hf": 0.55}, "Sr": {"effective_coordination_number": 4.4, "oxygen_bond_angstrom": 2.576, "share_of_its_oxygens_on_Si": 0.4, "share_of_its_oxygens_on_Hf": 0.4}}, "Si_O_Si_bridges": 45, "oxygens_on_one_Si": 6, "O_O_bonds": 0}, "structure_from_the_learned_potentials": {"cell_angstrom": [10.5, 10.5, 29.0], "elements": "O O Si O O O O Si O O O Si O O O Si O Si Si O O O O O O O Si O Si Si O O O Si O O Si O Si O Si O O O O Si O O Si O Si O O O O Si O O Si O O Si Si O O Si Si O Si Si O O O Hf O Hf O Hf Hf Hf Hf Hf O O O O O Hf O O O O O O O Hf O Hf O Hf O Hf O O Hf O Hf O Hf O O O Hf O O O O Hf O O O O O Hf O Hf Hf O O O Hf O Hf O O O O Hf O Hf O O O O Sr O O Al O O Al Al O O Al O Al O O Al Sr O O", "tags": "0111011001111001111101001101100101010000011001100000110001111011000011011112221212222212111212112221222111221211112221221212112112111111222221211111111111111111111", "positions_angstrom": [[8.967, 6.445, 8.414], [8.329, 10.448, 10.612], [1.497, 3.115, 12.062], [5.1, 6.746, 9.962], [9.405, 0.626, 8.3], [8.958, 6.812, 12.795], [9.173, 4.85, 10.519], [9.169, 3.607, 6.545], [5.308, 5.463, 5.587], [5.284, 3.269, 13.519], [5.864, 10.01, 14.66], [7.708, 7.545, 12.14], [4.029, 7.899, 11.993], [7.286, 8.563, 8.178], [1.901, 3.538, 7.827], [0.888, 0.046, 12.192], [6.482, 1.752, 10.735], [2.038, 4.334, 9.21], [9.643, 10.274, 9.669], [2.987, 9.422, 9.958], [4.008, 9.13, 7.667], [3.608, 4.725, 9.351], [6.119, 5.39, 8.019], [0.86, 5.498, 9.088], [4.644, 10.499, 11.66], [6.959, 3.279, 15.888], [3.455, 10.267, 8.662], [8.983, 2.326, 11.285], [3.498, 9.343, 11.504], [6.698, 5.622, 6.467], [3.082, 10.198, 5.505], [0.402, 0.086, 10.627], [2.336, 0.606, 7.839], [7.257, 10.113, 13.936], [7.866, 4.524, 6.12], [1.31, 1.588, 12.486], [9.377, 0.523, 6.674], [7.292, 7.122, 6.112], [1.704, 3.716, 6.225], [3.676, 7.601, 5.372], [1.979, 0.696, 6.244], [10.336, 10.023, 13.268], [6.348, 6.679, 12.364], [3.804, 6.419, 7.551], [4.608, 0.813, 9.185], [4.23, 3.688, 12.431], [4.144, 2.592, 11.225], [8.884, 2.026, 6.221], [8.414, 7.812, 9.089], [9.402, 3.874, 8.13], [4.685, 5.792, 8.742], [0.396, 0.261, 6.096], [1.672, 3.386, 10.473], [2.671, 3.713, 13.027], [2.661, 4.949, 5.662], [9.754, 5.168, 9.035], [0.123, 4.007, 5.863], [0.176, 3.933, 12.498], [7.812, 1.221, 11.445], [4.306, 5.218, 11.924], [7.815, 7.625, 10.543], [7.172, 8.71, 6.544], [9.215, 3.846, 11.774], [2.2, 9.635, 12.386], [8.358, 9.813, 6.175], [4.127, 9.036, 6.05], [3.829, 6.07, 5.968], [2.122, 2.226, 5.668], [4.954, 6.638, 11.577], [4.949, 1.287, 10.705], [5.762, 9.239, 5.878], [9.741, 8.736, 9.193], [1.789, 7.357, 18.238], [7.15, 3.562, 17.846], [8.399, 10.251, 15.072], [3.81, 9.473, 22.094], [0.309, 5.592, 23.574], [2.058, 1.636, 23.197], [3.719, 8.447, 18.296], [7.306, 4.229, 22.104], [5.598, 6.113, 19.589], [2.059, 6.889, 23.202], [9.049, 5.639, 21.622], [7.311, 8.037, 23.628], [9.046, 0.388, 21.611], [0.308, 8.035, 23.624], [7.215, 10.151, 19.855], [0.308, 4.226, 22.099], [5.875, 5.407, 17.712], [3.644, 1.784, 19.77], [7.298, 4.433, 19.904], [5.561, 8.359, 21.813], [8.377, 2.11, 18.341], [2.057, 5.638, 21.618], [3.226, 10.45, 15.415], [0.348, 8.779, 17.953], [7.306, 2.784, 23.626], [7.308, 9.475, 22.094], [9.055, 3.113, 21.81], [8.993, 5.591, 19.541], [9.058, 8.359, 21.81], [0.307, 9.474, 22.095], [7.303, 0.342, 23.568], [9.502, 7.271, 18.412], [7.595, 8.487, 18.6], [3.879, 4.485, 19.866], [9.054, 1.638, 23.196], [5.557, 3.112, 21.812], [1.966, 0.724, 19.51], [5.56, 5.641, 21.62], [5.624, 2.409, 18.468], [4.912, 5.523, 15.162], [9.051, 6.528, 16.378], [3.733, 6.968, 19.714], [3.81, 0.339, 23.567], [2.06, 3.109, 21.807], [0.309, 2.782, 23.619], [9.19, 0.772, 19.497], [5.556, 0.389, 21.608], [3.809, 8.034, 23.624], [10.021, 5.395, 15.05], [2.059, 8.359, 21.81], [5.647, 8.032, 18.832], [5.56, 6.888, 23.207], [2.076, 9.871, 17.832], [3.655, 3.165, 18.079], [5.556, 1.635, 23.197], [9.087, 9.86, 18.05], [7.508, 6.058, 15.144], [0.3, 0.341, 23.567], [5.297, 0.628, 19.415], [0.326, 4.875, 19.947], [2.168, 5.678, 19.416], [0.379, 9.656, 19.9], [4.095, 3.225, 16.163], [0.346, 1.79, 19.732], [7.305, 5.592, 23.584], [9.057, 6.889, 23.206], [3.805, 2.781, 23.626], [3.808, 4.226, 22.101], [2.055, 0.386, 21.614], [7.513, 6.989, 19.94], [3.808, 5.591, 23.576], [3.739, 9.744, 19.941], [2.52, 5.112, 15.332], [4.945, 10.243, 17.645], [2.364, 4.703, 17.725], [2.035, 0.601, 16.411], [0.389, 0.518, 15.87], [7.526, 0.995, 13.035], [8.653, 5.533, 13.906], [5.421, 3.817, 15.165], [4.543, 7.958, 16.398], [10.288, 8.254, 15.991], [4.706, 9.734, 15.881], [7.306, 7.69, 16.819], [5.904, 6.595, 16.151], [8.241, 4.086, 13.033], [7.466, 8.96, 12.844], [10.076, 9.745, 14.978], [8.931, 2.241, 14.929], [2.211, 1.838, 17.66], [8.762, 4.925, 17.633]]}, "structure_after_r2SCAN": {"cell_angstrom": [10.5, 10.5, 29.0], "elements": "O O Si O O O O Si O O O Si O O O Si O Si Si O O O O O O O Si O Si Si O O O Si O O Si O Si O Si O O O O Si O O Si O Si O O O O Si O O Si O O Si Si O O Si Si O Si Si O O O Hf O Hf O Hf Hf Hf Hf Hf O O O O O Hf O O O O O O O Hf O Hf O Hf O Hf O O Hf O Hf O Hf O O O Hf O O O O Hf O O O O O Hf O Hf Hf O O O Hf O Hf O O O O Hf O Hf O O O O Sr O O Al O O Al Al O O Al O Al O O Al Sr O O", "tags": "0111011001111001111101001101100101010000011001100000110001111011000011011112221212222212111212112221222111221211112221221212112112111111222221211111111111111111111", "positions_angstrom": [[8.967, 6.445, 8.414], [8.368, 10.519, 10.646], [1.464, 3.171, 12.074], [5.08, 6.764, 9.952], [9.405, 0.626, 8.3], [8.902, 6.972, 12.814], [9.174, 4.91, 10.535], [9.169, 3.607, 6.545], [5.308, 5.463, 5.587], [5.231, 3.446, 13.604], [5.738, 10.25, 14.654], [7.637, 7.648, 12.131], [4.012, 7.935, 11.983], [7.286, 8.563, 8.178], [1.901, 3.538, 7.827], [0.885, 0.102, 12.173], [6.485, 1.792, 10.651], [2.038, 4.34, 9.207], [9.653, 10.292, 9.674], [2.98, 9.436, 9.962], [4.008, 9.13, 7.667], [3.613, 4.715, 9.342], [6.119, 5.39, 8.019], [0.86, 5.498, 9.088], [4.663, 10.524, 11.649], [6.767, 3.674, 15.948], [3.455, 10.267, 8.662], [8.946, 2.439, 11.339], [3.498, 9.385, 11.502], [6.698, 5.622, 6.467], [3.082, 10.198, 5.505], [0.434, 0.117, 10.6], [2.336, 0.606, 7.839], [7.123, 10.241, 13.896], [7.866, 4.524, 6.12], [1.278, 1.644, 12.476], [9.377, 0.523, 6.674], [7.292, 7.122, 6.112], [1.704, 3.716, 6.225], [3.676, 7.601, 5.372], [1.979, 0.696, 6.244], [10.313, 10.079, 13.228], [6.326, 6.706, 12.339], [3.804, 6.419, 7.551], [4.608, 0.813, 9.185], [4.195, 3.74, 12.457], [4.168, 2.609, 11.281], [8.884, 2.026, 6.221], [8.414, 7.812, 9.089], [9.402, 3.874, 8.13], [4.685, 5.792, 8.742], [0.396, 0.261, 6.096], [1.663, 3.416, 10.486], [2.639, 3.761, 13.036], [2.661, 4.949, 5.662], [9.754, 5.168, 9.035], [0.123, 4.007, 5.863], [0.164, 4.012, 12.534], [7.801, 1.308, 11.418], [4.259, 5.255, 11.905], [7.779, 7.697, 10.538], [7.172, 8.71, 6.544], [9.194, 3.955, 11.832], [2.211, 9.708, 12.394], [8.358, 9.813, 6.175], [4.127, 9.036, 6.05], [3.829, 6.07, 5.968], [2.122, 2.226, 5.668], [4.925, 6.666, 11.565], [4.954, 1.317, 10.693], [5.762, 9.239, 5.878], [9.732, 8.746, 9.22], [1.558, 7.796, 18.293], [6.945, 3.99, 17.893], [8.286, 10.394, 15.008], [3.59, 9.979, 22.099], [0.089, 6.098, 23.579], [1.837, 2.143, 23.203], [3.509, 8.865, 18.297], [7.086, 4.735, 22.109], [5.386, 6.553, 19.587], [1.839, 7.395, 23.207], [8.828, 6.145, 21.628], [7.09, 8.543, 23.634], [8.826, 0.895, 21.616], [0.088, 8.541, 23.63], [7.004, 10.586, 19.86], [0.088, 4.732, 22.105], [5.647, 5.813, 17.713], [3.415, 2.224, 19.752], [7.076, 4.9, 19.919], [5.341, 8.865, 21.818], [8.168, 2.516, 18.32], [1.837, 6.144, 21.624], [3.08, 10.836, 15.417], [0.135, 9.206, 17.937], [7.086, 3.29, 23.632], [7.088, 9.981, 22.1], [8.835, 3.619, 21.816], [8.779, 6.068, 19.555], [8.837, 8.865, 21.815], [0.087, 9.98, 22.101], [7.083, 0.848, 23.574], [9.281, 7.721, 18.416], [7.363, 8.916, 18.564], [3.667, 4.932, 19.879], [8.834, 2.144, 23.202], [5.336, 3.618, 21.818], [1.745, 1.165, 19.493], [5.34, 6.147, 21.626], [5.418, 2.841, 18.504], [4.731, 5.877, 15.129], [8.866, 6.886, 16.377], [3.524, 7.408, 19.715], [3.59, 0.845, 23.572], [1.84, 3.616, 21.813], [0.088, 3.288, 23.625], [8.976, 1.19, 19.49], [5.335, 0.896, 21.614], [3.589, 8.54, 23.63], [9.852, 5.668, 15.142], [1.838, 8.865, 21.815], [5.43, 8.461, 18.836], [5.34, 7.394, 23.212], [1.874, 10.289, 17.819], [3.443, 3.59, 18.084], [5.336, 2.141, 23.202], [8.871, 10.292, 18.022], [7.356, 6.391, 15.124], [0.08, 0.848, 23.572], [5.089, 1.057, 19.408], [0.112, 5.351, 19.963], [1.96, 6.117, 19.417], [0.153, 10.116, 19.89], [3.903, 3.616, 16.175], [0.125, 2.226, 19.697], [7.085, 6.098, 23.59], [8.837, 7.396, 23.211], [3.585, 3.288, 23.632], [3.588, 4.732, 22.106], [1.835, 0.893, 21.62], [7.291, 7.451, 19.931], [3.588, 6.098, 23.581], [3.528, 10.197, 19.933], [2.308, 5.419, 15.287], [4.792, 10.652, 17.629], [2.179, 5.143, 17.719], [1.869, 0.987, 16.387], [0.226, 0.808, 15.819], [7.419, 1.102, 12.988], [8.525, 5.737, 13.954], [5.245, 4.178, 15.182], [4.34, 8.338, 16.416], [10.163, 8.558, 16.005], [4.548, 10.096, 15.868], [7.097, 8.039, 16.812], [5.702, 6.953, 16.139], [8.23, 4.246, 13.093], [7.284, 9.046, 12.842], [9.982, 9.986, 14.926], [8.63, 2.412, 15.062], [1.998, 2.255, 17.615], [8.548, 5.346, 17.68]]}, "run_times": ["melt and quench of 2 cells with the learned potential PET-MAD, 64 runs (163 atoms): 3,071 to 5,896 s each on 4 vCPUs (AMD EPYC, Intel Xeon).", "r²SCAN relaxation, 128 runs (163 atoms): 116 to 960 s each on 16 vCPUs (AMD EPYC, Intel Xeon).", "HSE06 single point, 4 runs (163 atoms): 497 to 855 s each on 16 vCPUs (AMD EPYC, Intel Xeon)."]}